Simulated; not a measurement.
{"material": "amorphous Ga₀.₈Mg₀.₂O₁.₄ on GaN", "family": "amorphous insulators on GaN and silicon carbide", "design": {"channel": "GaN", "host": "Ga", "guest": "Mg", "share": 0.2, "nitrogen": 0}, "what": "one cell of amorphous Ga₀.₈Mg₀.₂O₁.₄", "formula": "Ga40Mg10O70", "method": "Quenched from the melt with the learned potential PET-MAD, which also gave the vibrations, and relaxed with its cell in r²SCAN (our DFT code). The gap with vibrations is from one snapshot, so its difference from the gap at rest is noisy. A gap is at Γ. It passes over one filled level for every 20 anions, and up to as many empty ones that are spread over fewer than ten atoms. The optical permittivity is from r²SCAN in VASP.", "check_against_measurements": {"summary": "Barriers for holes were compared with 18 photoemission values from three groups, mostly of simple oxides on GaN. A change of insulator within one group's values was 0.63 eV off, against 1.03 eV for predicting no change, but among the metal oxides alone it was hardly better than predicting no change. Barriers for electrons failed the same check (1.6 eV off, no better than no change), and oxynitrides, the interface's own dipole and the other properties are unchecked.", "properties": {"barrier for holes": {"bar": "missed, with an error in a change of 0.63 eV, where 0.5 was allowed and predicting no change gives 1.03", "least_change_taken_as_resolved": "0.65 eV"}}, "failed": {"barrier for electrons": "an error in a change of 1.63 eV, against a bar of 0.50 and 1.60 for predicting no change"}}, "known_limit": "Against 12 measured cases on GaN and SiC, ten of this method's conduction edges were within about 0.8 eV, as often high as low. MgO's was about 3 eV too low, and that of an oxide of Al and Ti 1.5 eV too high. So a change in the barrier for electrons between insulators was no better than predicting none.", "caveats": ["By our own rule, a cell is partly crystallised if its cations' strongest Bragg peak is over half a perfect crystal's. Glassy ones have 0.15 to 0.4 of it, and some lie between.", "The hybrid's gaps of these glasses can miss those of real films by about 2 eV either way. Silica's is 9.9 eV against a measured 8.9 (Afanas'ev and Stesmans, 2000), and MgO's barriers on GaN are 2.3 eV for holes and 0.1 for electrons, against a measured 1.2 and 2.8 (Supardan and colleagues, 2019)."], "quench_ps": 15.3, "partly_crystallised": false, "density_g_cm3": 4.648, "optical_permittivity_zz": 3.338, "gap_ev": {"r2scan": 2.769, "hse06": 3.899, "dielectric_dependent_pbe0": 5.129, "dielectric_dependent_pbe0_with_vibrations": 4.892}, "cations": {"Ga": {"anions_around": 4.325, "median_bond_angstrom": 1.872}, "Mg": {"anions_around": 4.8, "median_bond_angstrom": 2.035}}, "largest_force_left_ev_angstrom": 0.032, "structure_from_learned_potential": {"lattice_angstrom": [[11.404, 0.0, 0.0], [0.0, 11.404, 0.0], [0.0, 0.0, 11.404]], "sites_fractional": [["O", 0.369, 0.8061, 0.4985], ["O", 0.46, 0.3077, 0.9729], ["O", 0.881, 0.3621, 0.4476], ["O", 0.5388, 0.045, 0.5301], ["Ga", 0.3902, 0.6284, 0.9427], ["O", 0.3529, 0.4771, 0.6757], ["Ga", 0.2238, 0.8772, 0.5548], ["O", 0.0372, 0.104, 0.491], ["Ga", 0.3936, 0.3254, 0.3987], ["O", 0.8443, 0.3553, 0.8959], ["O", 0.3139, 0.2058, 0.4722], ["O", 0.9037, 0.1082, 0.8502], ["Ga", 0.9572, 0.9731, 0.5272], ["O", 0.4519, 0.1824, 0.7213], ["Ga", 0.3988, 0.5787, 0.278], ["O", 0.2318, 0.1398, 0.8465], ["Ga", 0.6496, 0.9579, 0.6091], ["Ga", 0.1495, 0.4615, 0.381], ["Ga", 0.496, 0.8604, 0.865], ["Ga", 0.348, 0.9517, 0.049], ["Mg", 0.3332, 0.6603, 0.6898], ["Mg", 0.7258, 0.9554, 0.0188], ["Ga", 0.5942, 0.2503, 0.6948], ["Ga", 0.794, 0.5621, 0.6537], ["O", 0.3773, 0.0355, 0.3191], ["Ga", 0.709, 0.3552, 0.4719], ["Mg", 0.0179, 0.5741, 0.5496], ["O", 0.7938, 0.6945, 0.3263], ["Ga", 0.8831, 0.3792, 0.2905], ["O", 0.2476, 0.5909, 0.8807], ["O", 0.49, 0.9521, 0.1259], ["Ga", 0.6951, 0.2445, 0.1711], ["O", 0.098, 0.917, 0.8395], ["O", 0.0588, 0.5898, 0.3823], ["Mg", 0.3997, 0.1597, 0.8933], ["O", 0.1935, 0.916, 0.3978], ["Ga", 0.3962, 0.118, 0.5843], ["Ga", 0.1968, 0.4554, 0.6738], ["O", 0.6843, 0.4939, 0.5605], ["O", 0.5927, 0.8988, 0.7435], ["O", 0.0096, 0.6903, 0.8499], ["O", 0.5304, 0.5969, 0.3663], ["Ga", 0.2476, 0.7328, 0.1318], ["Ga", 0.5132, 0.7285, 0.4645], ["O", 0.7231, 0.905, 0.1823], ["O", 0.8615, 0.2412, 0.203], ["O", 0.3105, 0.467, 0.3682], ["O", 0.0686, 0.3735, 0.262], ["O", 0.396, 0.2869, 0.2363], ["O", 0.7062, 0.231, 0.5791], ["O", 0.7236, 0.1313, 0.0451], ["Ga", 0.8397, 0.8417, 0.2636], ["Mg", 0.0039, 0.268, 0.5242], ["O", 0.6881, 0.3785, 0.0515], ["O", 0.0378, 0.247, 0.0263], ["O", 0.6922, 0.1686, 0.7973], ["O", 0.3483, 0.1167, 0.0611], ["O", 0.3686, 0.7634, 0.0299], ["O", 0.9716, 0.0061, 0.0734], ["Mg", 0.989, 0.637, 0.2352], ["Ga", 0.6403, 0.6655, 0.0067], ["Ga", 0.0887, 0.3869, 0.1039], ["Mg", 0.5517, 0.0231, 0.3629], ["O", 0.9325, 0.4962, 0.6909], ["Ga", 0.1588, 0.2598, 0.9121], ["O", 0.6061, 0.6725, 0.1615], ["Ga", 0.5755, 0.8291, 0.1848], ["O", 0.1522, 0.6178, 0.6531], ["O", 0.8585, 0.9012, 0.4171], ["O", 0.517, 0.3547, 0.5004], ["O", 0.6136, 0.8224, 0.9721], ["O", 0.228, 0.3605, 0.0266], ["O", 0.8437, 0.8724, 0.9157], ["O", 0.4948, 0.6366, 0.6018], ["Mg", 0.5955, 0.7274, 0.7051], ["O", 0.5267, 0.849, 0.3408], ["Ga", 0.9836, 0.1521, 0.1452], ["Ga", 0.9684, 0.9755, 0.9112], ["Ga", 0.2368, 0.9842, 0.784], ["Ga", 0.346, 0.8735, 0.3469], ["O", 0.7382, 0.6624, 0.7679], ["O", 0.1189, 0.3703, 0.7959], ["O", 0.321, 0.7234, 0.2737], ["Ga", 0.85, 0.7201, 0.8702], ["Ga", 0.7922, 0.2027, 0.923], ["O", 0.7951, 0.62, 0.9898], ["Ga", 0.797, 0.7595, 0.4746], ["O", 0.5379, 0.5561, 0.9485], ["Ga", 0.105, 0.5991, 0.9502], ["O", 0.5897, 0.1503, 0.2515], ["O", 0.272, 0.0222, 0.6263], ["O", 0.0559, 0.8609, 0.598], ["Ga", 0.8198, 0.1451, 0.6922], ["Ga", 0.4358, 0.1268, 0.1943], ["O", 0.9883, 0.8113, 0.2189], ["Ga", 0.0774, 0.9408, 0.1908], ["O", 0.8686, 0.506, 0.189], ["O", 0.6532, 0.8011, 0.5404], ["Mg", 0.1893, 0.0912, 0.3962], ["O", 0.2146, 0.8942, 0.1247], ["O", 0.1223, 0.6396, 0.1085], ["Mg", 0.6837, 0.5644, 0.2765], ["O", 0.811, 0.0008, 0.6199], ["Ga", 0.5089, 0.4751, 0.6144], ["O", 0.0903, 0.0905, 0.2491], ["O", 0.8813, 0.6745, 0.5718], ["O", 0.5858, 0.4008, 0.7581], ["Ga", 0.3733, 0.3691, 0.097], ["O", 0.0065, 0.4787, 0.9972], ["Ga", 0.0961, 0.7671, 0.7323], ["Ga", 0.9552, 0.3679, 0.7776], ["O", 0.7008, 0.3801, 0.305], ["O", 0.2512, 0.8179, 0.7127], ["O", 0.4522, 0.7153, 0.812], ["Ga", 0.838, 0.4649, 0.0284], ["O", 0.3778, 0.9684, 0.884], ["O", 0.9372, 0.2483, 0.6749], ["O", 0.3782, 0.5279, 0.1262], ["O", 0.121, 0.4019, 0.5336], ["Ga", 0.5786, 0.4024, 0.9231]]}, "structure_after_r2scan": {"lattice_angstrom": [[11.26, -0.065, -0.015], [-0.065, 11.388, 0.01], [-0.015, 0.01, 11.567]], "sites_fractional": [["O", 0.3655, 0.7952, 0.5024], ["O", 0.4588, 0.3068, 0.9774], ["O", 0.8828, 0.3612, 0.4476], ["O", 0.5356, 0.0457, 0.5286], ["Ga", 0.3841, 0.6336, 0.9184], ["O", 0.3543, 0.4869, 0.6711], ["Ga", 0.222, 0.8816, 0.5591], ["O", 0.0395, 0.1073, 0.489], ["Ga", 0.3939, 0.3235, 0.3979], ["O", 0.8408, 0.3554, 0.8957], ["O", 0.3136, 0.2036, 0.4711], ["O", 0.9061, 0.108, 0.8497], ["Ga", 0.9591, 0.976, 0.5271], ["O", 0.4512, 0.1839, 0.7227], ["Ga", 0.4004, 0.5764, 0.2846], ["O", 0.2298, 0.1415, 0.8495], ["Ga", 0.6507, 0.962, 0.6046], ["Ga", 0.149, 0.4598, 0.3836], ["Ga", 0.4982, 0.8635, 0.8564], ["Ga", 0.3511, 0.9455, 0.0454], ["Mg", 0.3391, 0.6728, 0.6605], ["Mg", 0.7223, 0.953, 0.0216], ["Ga", 0.5966, 0.2521, 0.6995], ["Ga", 0.7959, 0.5621, 0.6557], ["O", 0.3743, 0.0317, 0.3177], ["Ga", 0.709, 0.354, 0.4738], ["Mg", 0.0193, 0.5704, 0.5478], ["O", 0.795, 0.6958, 0.327], ["Ga", 0.8806, 0.3786, 0.2919], ["O", 0.2392, 0.5808, 0.8776], ["O", 0.492, 0.9462, 0.1253], ["Ga", 0.6939, 0.2421, 0.167], ["O", 0.0982, 0.9164, 0.8408], ["O", 0.0594, 0.5887, 0.3823], ["Mg", 0.3994, 0.1601, 0.8956], ["O", 0.1932, 0.9154, 0.4047], ["Ga", 0.396, 0.1224, 0.5859], ["Ga", 0.1963, 0.4628, 0.6815], ["O", 0.6862, 0.4884, 0.5662], ["O", 0.5973, 0.9032, 0.7389], ["O", 0.0077, 0.6909, 0.8515], ["O", 0.5359, 0.5992, 0.3667], ["Ga", 0.2546, 0.7248, 0.1299], ["Ga", 0.5185, 0.7294, 0.4634], ["O", 0.7244, 0.9049, 0.1838], ["O", 0.8598, 0.2397, 0.2048], ["O", 0.312, 0.4656, 0.3744], ["O", 0.0686, 0.3741, 0.2622], ["O", 0.3908, 0.283, 0.238], ["O", 0.7063, 0.2312, 0.5831], ["O", 0.7232, 0.1301, 0.0434], ["Ga", 0.8422, 0.8432, 0.2653], ["Mg", 0.0061, 0.27, 0.5276], ["O", 0.6846, 0.3797, 0.0543], ["O", 0.0344, 0.2478, 0.029], ["O", 0.6926, 0.1665, 0.7985], ["O", 0.348, 0.1105, 0.0602], ["O", 0.3649, 0.7586, 0.0185], ["O", 0.9739, 0.0068, 0.0706], ["Mg", 0.9904, 0.6365, 0.2369], ["Ga", 0.6314, 0.6665, 0.008], ["Ga", 0.088, 0.3886, 0.1056], ["Mg", 0.5489, 0.0266, 0.3635], ["O", 0.9349, 0.4963, 0.693], ["Ga", 0.157, 0.2611, 0.9156], ["O", 0.6055, 0.6736, 0.1616], ["Ga", 0.5756, 0.828, 0.1924], ["O", 0.1516, 0.6227, 0.6512], ["O", 0.8628, 0.9022, 0.4163], ["O", 0.5169, 0.354, 0.5004], ["O", 0.6122, 0.8209, 0.9643], ["O", 0.2278, 0.3598, 0.0299], ["O", 0.8426, 0.8718, 0.9196], ["O", 0.5058, 0.6369, 0.5974], ["Mg", 0.6015, 0.7324, 0.7005], ["O", 0.526, 0.8512, 0.3447], ["Ga", 0.9827, 0.1512, 0.1467], ["Ga", 0.9687, 0.9753, 0.9114], ["Ga", 0.2366, 0.9867, 0.7854], ["Ga", 0.3426, 0.8689, 0.351], ["O", 0.7406, 0.6642, 0.7655], ["O", 0.1196, 0.3706, 0.7989], ["O", 0.3242, 0.7223, 0.2727], ["Ga", 0.8466, 0.7203, 0.8735], ["Ga", 0.7939, 0.2007, 0.9225], ["O", 0.7876, 0.6181, 0.9884], ["Ga", 0.8015, 0.7598, 0.4737], ["O", 0.5282, 0.5573, 0.9461], ["Ga", 0.1004, 0.5997, 0.9521], ["O", 0.5877, 0.1496, 0.2483], ["O", 0.2724, 0.0248, 0.6301], ["O", 0.0534, 0.8637, 0.6019], ["Ga", 0.8214, 0.1446, 0.6946], ["Ga", 0.4304, 0.1242, 0.1944], ["O", 0.9899, 0.8103, 0.2169], ["Ga", 0.0797, 0.9392, 0.1822], ["O", 0.8667, 0.5059, 0.1897], ["O", 0.6575, 0.8059, 0.5381], ["Mg", 0.1899, 0.09, 0.3925], ["O", 0.2194, 0.8875, 0.1262], ["O", 0.1227, 0.6361, 0.1087], ["Mg", 0.6865, 0.5639, 0.2744], ["O", 0.8133, 0.0039, 0.6171], ["Ga", 0.512, 0.4751, 0.6141], ["O", 0.0908, 0.0867, 0.2471], ["O", 0.8825, 0.6709, 0.5686], ["O", 0.5844, 0.4017, 0.7623], ["Ga", 0.374, 0.3697, 0.1012], ["O", 0.0028, 0.4778, 0.9994], ["Ga", 0.0955, 0.7659, 0.7328], ["Ga", 0.9541, 0.3681, 0.7795], ["O", 0.7001, 0.381, 0.3092], ["O", 0.2515, 0.8206, 0.713], ["O", 0.4509, 0.7202, 0.7976], ["Ga", 0.8347, 0.4655, 0.0299], ["O", 0.3801, 0.9695, 0.8825], ["O", 0.9394, 0.2492, 0.6764], ["O", 0.3782, 0.5247, 0.1383], ["O", 0.1216, 0.4069, 0.5376], ["Ga", 0.5754, 0.4044, 0.9244]]}, "run_times": ["r²SCAN and HSE06 on the channel's crystal in our DFT code (4 atoms): 11 s on 16 vCPUs (Intel Xeon).", "melt, quench and vibrations of the glass with PET-MAD, 6 runs (120 atoms): 1,311 to 3,586 s each on 4 vCPUs (AMD EPYC, Intel Xeon).", "r²SCAN relaxation of the glass in our DFT code, 6 runs (120 atoms): 123 to 498 s each on 16 vCPUs (AMD EPYC, Intel Xeon).", "levels of the glass in our DFT code, once with HSE06 and twice with dielectric-dependent PBE0, 6 runs (120 atoms): 364 to 600 s each on 16 vCPUs (AMD EPYC).", "melt and quench of the insulator on the channel with PET-MAD, 10 runs (309 atoms): 1,534 to 2,349 s each on 16 vCPUs (AMD EPYC).", "r²SCAN relaxation of the stack in our DFT code, 10 runs (399 atoms): 363 to 916 s each on 16 vCPUs (Intel Xeon)."]}